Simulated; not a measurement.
{"formula": "Li2Sn(OH)6", "space_group": "P2_1/c", "property": "band gap under pressure", "method": {"name": "r²SCAN, from cells of slightly less and more volume with the shape and atoms relaxed, at 0 K", "program": "dft", "known_error": "In our tests of r²SCAN on nine mostly stiff crystals without moments, the gap's dE/d ln V was on average 1.0 eV from the measured one and its dE/dP 7 meV per GPa, though a soft crystal's error per GPa can be many times that."}, "notes": ["The slopes leave out spin–orbit coupling, which can change them.", "The remaining notes are on the crystal's structure and ground state.", "The gap in r²SCAN is typically 20 to 30% too narrow, by our tests."], "values": {"gap_slope_with_pressure_meV_per_GPa": 75.2, "gap_slope_with_log_volume_eV": -3.47, "least_direct_gap_slope_with_log_volume_eV": -3.47, "hydrostatic_bulk_modulus_GPa": 46.1}, "structure": {"cell": {"a": 5.147, "b": 5.412, "c": 9.969, "beta": 113.88}, "sites": [["Li", "4e", 0.4434, 0.2438, 0.8447], ["Sn", "2a", 0, 0, 0], ["O", "4e", 0.0884, 0.2409, 0.8649], ["O", "4e", 0.2393, 0.7288, 0.9532], ["O", "4e", 0.387, 0.0911, 0.1645], ["H", "4e", 0.0565, 0.7425, 0.7349], ["H", "4e", 0.1575, 0.5627, 0.9314], ["H", "4e", 0.5003, 0.18, 0.1213]], "relaxed_in": "r²SCAN", "starting_structure": "a measured one from the Crystallography Open Database"}, "ground_state": {"method": "r²SCAN", "program": "dft", "energy_above_hull_meV_per_atom": 0, "band_gap_eV": 4.71, "band_gap_with_spin_orbit_eV": 4.71, "magnetic_order": "none"}, "notes_on_the_results": {"notes": ["With 2% less and more volume (steps of 0.02 in ln V), and the shape and atoms relaxed, the pressure changes by +0.98 and −0.86 GPa, which is a bulk modulus of 46.1 GPa. Each 1% of volume changes a by 0.28%, b by 0.46% and c by 0.25%, and the angles too.", "The r²SCAN gap changes by +71 meV when squeezed and by −68 meV when stretched, so dE/d ln V is −3.47 eV and dE/dP is 75.2 meV per GPa.", "The gap stays direct, so the least direct gap has nearly the same slope."]}, "run_times": {"this_property": ["r²SCAN relaxation in a fixed cell, 2 runs (30 atoms, 168 k-points): 3 s (3 steps) and 4 s (5 steps) on one H100 GPU.", "r²SCAN relaxation in a fixed cell, 2 runs (30 atoms, 168 k-points, 5 steps): 33 to 91 s each on 4 vCPUs.", "r²SCAN relaxation in a fixed cell, 5 runs (30 atoms, 168 k-points): from 15 s (2 steps) to 31 s (5 steps) on 16 vCPUs, summing to 1.8 min.", "r²SCAN single point with band energies, 3 runs (30 atoms, 36 k-points, bands at 42 k-points): 7 to 9 s each on 16 vCPUs (AMD EPYC), summing to 25 s.", "Together these used 43 vCPU-minutes and 8 s of an H100."]}}